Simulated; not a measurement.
{"formula": "RbBe2PuF8", "space_group": "R32", "property": "band gap", "method": {"name": "HSE06, without phonons or spin–orbit coupling", "program": "our DFT code", "known_error": "We have no test on such magnets, and in our tests on four magnetic dioxides of actinides HSE06 missed the measured gap by 0.3 eV on average."}, "notes": ["Spin–orbit coupling, which is left out, splits a partly filled f shell, and may change this gap markedly.", "Coordinates of k are in the reciprocal axes of the conventional cell.", "The remaining notes are on the crystal's structure and ground state.", "A partly filled 5f shell has several states in r²SCAN, and a calculation can end in one that is up to 0.1 eV per atom above the lowest, with another gap and another ranking of the magnetic orders.", "r²SCAN puts the filled 5f levels of plutonium too high and the empty ones too low, so the real gap may be much wider than r²SCAN's, as it was by 1.5 to 2 eV in our tests of three dioxides.", "r²SCAN can choose the wrong magnetic order, or give one to a crystal that really has none."], "caution": "The crystal's structure or ground state is in some doubt; see the notes after the results.", "structure": {"cell": {"a": 4.995, "c": 25.093}, "sites": [["Rb", "3a", 0, 0, 0], ["Be", "6c", 0, 0, 0.2499], ["Pu", "3b", 0, 0, 0.5], ["F", "6c", 0, 0, 0.3085], ["F", "18f", 0.0009, 0.2903, 0.2249]], "relaxed_in": "r²SCAN", "starting_structure": "a calculated one from the Alexandria database"}, "values": {"band_gap_eV": 3.75, "gap_type": "direct", "valence_top_at": "zone-boundary point k = (0.5, 0, 0.5)", "conduction_bottom_at": "zone-boundary point k = (0.5, 0, 0.5)", "least_direct_gap_eV": 3.75, "band_gap_with_spin_orbit_eV": null}, "ground_state": {"method": "r²SCAN", "program": "our DFT code", "energy_above_hull_meV_per_atom": 78, "band_gap_eV": 0.97, "band_gap_with_spin_orbit_eV": 0.5, "magnetic_order": "ferromagnetic", "kind_of_order_is_decided_in_this_method": false}, "repeats": [{"of": "relaxation and ground state", "report": ["Where the record gives no value, any figure that this repeat has for it isn't a value either.", "VASP relaxed RbBe₂PuF₈ again in r²SCAN, from our DFT code's structure but with its own starting spins, with VASP's own PAW files and energies of the elements. Our DFT code's values are in brackets.", "It has space group R32, with a = 4.999 Å (4.995 Å), c = 25.053 Å (25.093 Å), and no atom shifted by more than 0.006 Å within the cell.", "Formation energy: −3.611 eV per atom (−3.609).", "Volume: 15.06 Å³ per atom (15.06).", "Gap in HSE06: 3.74 eV (3.75).", "Gap in r²SCAN: 0.96 eV (0.97).", "Net moment: 5.00 μB per formula unit (5.00).", "Largest site moment: 4.37 μB (4.40).", "Magnetism: undecided, since the lowest states are too close to rank with confidence. One has opposed spins and no net moment, and the results here are for another, which is ferromagnetic, with a net moment of 5.00 μB per formula unit (μ₀M = 0.322 T). The moments within atomic spheres, whose radii are about 0.4 of each atom's shortest bond and so grow with it, are Pu 4.37 μB.", "This is the lowest state found from five collinear starts. On the structure relaxed from parallel spins, rougher runs with fewer k-points give the states these energies in meV per Pu, by the share of Pu–Pu pairs that are opposed: 2/3 at 5.00 Å and half at 8.84 Å, −3.5; parallel, 0; 2/3 at 5.00 Å and 1/3 at 8.84 Å, +0.7; none at 5.00 Å and all at 8.84 Å, +1.4. With the full k-points, and relaxed only where that promised a gain, the best other state (2/3 at 5.00 Å and 1/3 at 8.84 Å) lies 1.3 meV per Pu higher. The list leaves out further states, from +7.0 up.", "For the gap, VASP ran HSE06 on a coarse k-mesh. Its gap is corrected by the change in our DFT code's from that mesh to the ground state's, which is under 0.01 eV."], "run_times": {"this_calculation": ["The learned potential PET-OMat, finite-difference Hessian to precondition DFT's relaxation (12 atoms): 14 s on 4 vCPUs (AMD EPYC).", "Our DFT code, HSE06 single point with band energies (12 atoms, 16 k-points, bands at 2 k-points, spin-polarised): 58 s on 16 vCPUs (Intel Xeon)."]}}], "notes_on_the_results": {"notes": ["Both edges belong to the majority spin.", "The valence bands are as high at the zone-boundary point k = (0, 0.5, 1), to within 0.01 eV.", "HSE06 with spin–orbit coupling isn't set up here for magnets. The change that the coupling makes in r²SCAN would leave a gap of 3.28 eV, but what it does to this partly filled shell there needn't hold in HSE06.", "The remaining notes are on the crystal's structure and ground state.", "The ground state's moments on plutonium are the spins alone, without the orbital moments that spin–orbit coupling brings. The real moments on plutonium, and their order, may be quite different, or they may vanish.", "The magnetic order is undecided, since the lowest states are too close to rank with confidence.", "A run with spin–orbit coupling can settle in several states, so it was started both afresh and from the saved density of a run without the coupling. The start from the density gives the values with the coupling, since it ended 159 meV per Pu atom below the fresh start, which had a gap of 0.54 eV. These starts can't rule out a still lower state. Each run that read the density was on our DFT code, and its time includes a repeat of the run that saved it."]}, "run_times": {"this_property": ["Our DFT code, HSE06 single point with band energies, 2 runs (12 atoms, 49 k-points, bands at 5 k-points, spin-polarised): 2.2 to 6.8 min each on 16 vCPUs (Intel Xeon).", "Our DFT code, PBEsol+U single point, 2 runs (12 atoms, 16 k-points, spin-polarised): 11 to 15 s each on 4 vCPUs (Intel Xeon).", "Our DFT code, PBEsol+U search for the lowest filling of the orbitals (12 atoms, 16 k-points, spin-polarised, light settings): 69 s on 4 vCPUs (Intel Xeon).", "Together these used 2.5 vCPU-hours."]}}